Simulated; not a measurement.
{"formula": "Np2O2BrCl", "space_group": "P4mm", "property": "band gap", "method": {"name": "HSE06, without phonons or spin–orbit coupling", "program": "dft", "known_error": "We have no test on such magnets, and in our tests on four magnetic dioxides of actinides HSE06 missed the measured gap by 0.3 eV on average."}, "notes": ["The least direct gap is taken within one spin.", "Spin–orbit coupling, which is left out, splits a partly filled f shell, and may change this gap markedly.", "The remaining notes are on the crystal's structure and ground state.", "A partly filled 5f shell has several states in r²SCAN, and a calculation can end in one that is up to 0.1 eV per atom above the lowest, with another gap and another ranking of the magnetic orders.", "The ground state's moments on neptunium are the spins alone, without the orbital moments that spin–orbit coupling brings. The real moments on neptunium, and their order, may be quite different, or they may vanish.", "r²SCAN puts the filled 5f levels of neptunium too high and the empty ones too low, so the real gap may be much wider than r²SCAN's, as it was by 1.5 to 2 eV in our tests of three dioxides.", "r²SCAN can choose the wrong magnetic order, or give one to a crystal that really has none."], "caution": "The crystal's structure or ground state is in some doubt; see the notes after the results.", "structure": {"cell": {"a": 4.029, "c": 7.241}, "sites": [["Np", "1a", 0, 0, 0], ["Np", "1b", 0.5, 0.5, 0.339], ["O", "2c", 0.5, 0, 0.1715], ["Br", "1a", 0, 0, 0.5447], ["Cl", "1b", 0.5, 0.5, 0.8224]], "relaxed_in": "r²SCAN", "starting_structure": "a calculated one from the Open Quantum Materials Database"}, "values": {"band_gap_eV": 2.37, "gap_type": "indirect", "valence_top_at": "A", "conduction_bottom_at": "Γ", "least_direct_gap_eV": 2.74, "least_direct_gap_at": "Γ", "band_gap_with_spin_orbit_eV": null}, "ground_state": {"method": "r²SCAN", "program": "dft", "energy_above_hull_meV_per_atom": 0, "band_gap_eV": 0.97, "band_gap_with_spin_orbit_eV": 0.92, "magnetic_order": "ferromagnetic", "kind_of_order_is_decided_in_this_method": false}, "notes_on_the_results": {"notes": ["Both edges belong to the majority spin.", "HSE06 with spin–orbit coupling isn't set up here for magnets. The change that the coupling makes in r²SCAN would leave a gap of 2.32 eV, but what it does to this partly filled shell there needn't hold in HSE06.", "The remaining notes are on the crystal's structure and ground state.", "The magnetic order is undecided, since an order that lay near or below parallel spins in rougher runs has no final run on this structure.", "The gap depends on the magnetic order: on the k-points of the final runs in r²SCAN, an order with opposed spins at +3.9 meV per Np has a gap about 0.3 eV wider than the given order's.", "A distortion to a lower symmetry strains the crystal by up to 0.2% and shifts atoms by up to 0.03 Å, which is averaged out in the structure that is given."]}, "run_times": {"this_property": ["HSE06 single point with band energies, 2 runs (6 atoms, 60 k-points, bands at 8 k-points, spin-polarised): 2.7 to 5.1 min each on 16 vCPUs (Intel Xeon).", "PBEsol+U single point, 2 runs (6 atoms, 18 k-points, spin-polarised): 10 to 46 s each on 4 vCPUs (Intel Xeon).", "PBEsol+U search for the lowest filling of the orbitals (6 atoms, 18 k-points, spin-polarised, light settings): 2.2 min on 4 vCPUs (Intel Xeon).", "Together these used 2.3 vCPU-hours."]}}